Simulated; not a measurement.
{"formula": "V(BF4)2", "space_group": "C2/c", "property": "effective masses", "method": {"name": "r²SCAN+U without spin–orbit coupling or phonons, as the bare bands' conductivity masses, averaged over each edge's carriers at 300 K", "program": "The DFT code and BoltzTraP2 26.3.1"}, "notes": ["A carrier's mass is the harmonic mean over directions.", "The distance to the next band is the least at one k-point, among the states within 0.1 eV of the edge.", "A density-of-states mass is that of one band with both spins which would hold as many carriers.", "The moments are held in their order, which a real crystal may have lost at 300 K. Another order, even of nearly the same energy, can halve or double a heavy mass.", "Values are capped at 50 mₑ. A heavier mass is only rough, and the interpolation's noise can make it far too light.", "These masses can depend strongly on the U, and with the same U two codes differed by a quarter in one of our tests. Real carriers in such a crystal may hop as small polarons, which are left out.", "Coordinates of k are in the reciprocal axes of the conventional cell.", "The remaining notes are on the crystal's structure and ground state.", "In our tests on five chlorides and bromides, the gap in r²SCAN with a U was up to 1.5 eV too narrow. We have tested no fluoride, whose gap may be several eV too narrow.", "r²SCAN+U can choose the wrong magnetic order, or give one to a crystal that really has none."], "caution": "Some of these results are doubtful; see the notes after them.", "values": {"electron_mass_mₑ": 8.5, "electron_masses_by_direction_mₑ": {"at 3° from a": 4.8, "along b": 8.2, "at 3° from the normal to the ab plane": 41}, "electron_density_of_states_mass_mₑ": 8.2, "effective_density_of_conduction_states_at_300_K_per_cm3": 5.9e+20, "conduction_bottom_at": "near k = (0.01, 0, −0.33)", "distance_to_the_next_conduction_band_of_its_spin_eV": 0.0, "distance_to_the_conduction_bottom_of_the_other_spin_eV": 0.94, "hole_mass_mₑ": "over 50", "hole_masses_by_direction_mₑ": {"at 2° from c": "over 50", "at 2° from the normal to the bc plane": "over 50", "along b": "over 50"}, "hole_density_of_states_mass_mₑ": 45, "effective_density_of_valence_states_at_300_K_per_cm3": 7.6e+21, "valence_top_at": "near k = (0, 0.52, 0.33)", "distance_to_the_next_valence_band_of_its_spin_eV": 0.0, "distance_to_the_valence_top_of_the_other_spin_eV": "over 3"}, "structure": {"cell": {"a": 9.981, "b": 7.797, "c": 9.245, "beta": 121.08}, "sites": [["V", "4e", 0, 0.1617, 0.25], ["B", "8f", 0.219, 0.0577, 0.6508], ["F", "8f", 0.1244, 0.1731, 0.5149], ["F", "8f", 0.1408, 0.0315, 0.7408], ["F", "8f", 0.1394, 0.3555, 0.2393], ["F", "8f", 0.2427, 0.0904, 0.0931]], "relaxed_in": "r²SCAN+U (U = 1 eV on V)", "starting_structure": "a guess, made by putting other elements into another crystal's structure, and relaxing or resizing it with learned potentials"}, "ground_state": {"method": "r²SCAN+U", "program": "dft", "energy_above_hull_meV_per_atom": 0, "magnetic_order": "ferromagnetic", "kind_of_order_is_decided_in_this_method": false}, "notes_on_the_results": {"notes": ["Holes, whose edge lies at a point near k = (0, 0.52, 0.33): 290 mₑ at 2° from c, 650 at 2° from the normal to the bc plane and 1000 along b, with a harmonic mean of 510. Their density-of-states mass, that of one band with both spins which would hold as many carriers as all their valleys do, is 45.1 mₑ. Two bands of one spin meet at the edge, to within 5 meV. The other spin's edge lies about 4.21 eV lower.", "HSE06 puts the conduction bottom near k = (0.01, 0.04, 0.23), so the electrons' masses may differ from these.", "HSE06 puts the valence top near k = (0.01, 0.04, 0.23), so the holes' masses may differ from these.", "The remaining notes are on the crystal's structure and ground state.", "The crystal's relaxation moved far from the starting structure.", "The magnetic order is undecided, since the lowest states are too close to rank with confidence.", "The gap depends on the order: in r²SCAN+U and on the same k-points, another state, with opposed spins and no net moment, has a gap that is 0.06 eV wider."], "on_the_method": {"known_error": "We have no test on magnets or on bands as narrow as its electrons' and holes', whose masses depend strongly on the functional and the U, and whose real carriers often hop as small polarons."}}, "run_times": {"this_property": ["r²SCAN+U single point with band energies, 6 runs (22 atoms, 128 k-points, spin-polarised): from 13 s (bands at 2 k-points) to 73 s (bands at 297 k-points) on 16 vCPUs, summing to 3.9 min.", "BoltzTraP2, band interpolation and Boltzmann transport (22 atoms, 10 bands, 354 irreducible k-points): 7 s on 4 vCPUs (AMD EPYC).", "Together these used 62 vCPU-minutes."]}}